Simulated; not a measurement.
{"formula": "U4Ru7Ge6", "space_group": "Im-3m", "property": "relaxed structure and formation energy", "method": {"name": "r²SCAN", "program": "dft", "known_error": "On compounds of Pa to Cm in our tests, with or without rVV10, it missed over 50 measured formation enthalpies by 0.07 to 0.08 eV per atom and 147 volumes by 2.2% on average. Its competing phases and elements may have used any of our builds. Put on one zero, their energies agreed within 0.13 meV per atom in nine of ten, but about one magnetic run in fifty ended in another state."}, "notes": ["A learned potential took the relaxation's first steps, and DFT finished it. No distortion of lower symmetry was looked for, except any that an order of spins or orbitals brings, so the crystal may be unstable against one.", "The values with spin–orbit coupling rest on a further run, with no atom moved and the spins started along c. All the others leave it out. With Pa to Cm we haven't tested the coupling's effect on the formation energy against measurement, and it can differ much between functionals and between programs.", "The hull is built from a list of measured and predicted phases of these elements, in the same method. Most of those were relaxed by a learned potential and then loosely by DFT, which in a few left the potential's cell as it was.", "In our tests the cohesive energies of 22 transition metals missed by 0.4 eV per atom on average, and a compound carries its elements' errors in proportion.", "In our tests the cohesive energies of Th to Cm missed by up to 1 eV per atom.", "The states at the Fermi level are averaged over about 0.1 eV.", "A label such as Ru1 counts that element's sites, in the structure's order.", "The formation energy is relative to α-U, hcp Ru and diamond Ge.", "Our list of phases has no other structure of this formula, so none was compared.", "A partly filled 5f shell has several states in r²SCAN, and a calculation can end in one that is up to 0.1 eV per atom above the lowest, with another gap and another ranking of the magnetic orders. In our tests, r²SCAN's volumes for metals with moments on uranium ran from 4% too small to 7% too large.", "The moments on uranium are the spins alone, without the orbital moment, which opposes the spin and is usually as large or larger. The real moments on uranium, and their order, may be quite different, and in many such metals they vanish.", "Uranium has no stable isotope, so this crystal is radioactive.", "DFT can miss strong correlation in the 5f bands of uranium, so the real states at the Fermi level may be quite different.", "r²SCAN can give a metal moments that are too large, or that the real one lacks, and can choose the wrong order."], "values": {"formation_energy_eV_per_atom": -0.584, "energy_above_hull_meV_per_atom": 0, "cohesive_energy_eV_per_atom": 5.83, "band_gap_eV": 0.0, "states_at_fermi_level_per_eV_per_atom": 1.12, "unenhanced_sommerfeld_coefficient_mJ_per_K2_per_mol_of_atoms": 2.64, "density_g_per_cm3": 12.0, "volume_Å3_per_atom": 17.05, "magnetic_order": "ferromagnetic", "kind_of_order_is_decided_in_this_method": true, "net_moment_μB_per_formula_unit": 6.63, "formation_energy_with_spin_orbit_eV_per_atom": -0.616, "band_gap_with_spin_orbit_eV": 0.0, "states_at_fermi_level_with_spin_orbit_per_eV_per_atom": 1.05, "dimensions_of_bonding": 3, "is_polar": false, "nearest_neighbours_Å": {"Ru–Ge": 2.6, "U–Ru": 2.95}, "neighbours": {"U": "6 Ru at 2.95 Å and 6 Ge at 2.99 Å [distorted cuboctahedron]", "Ru1": "6 Ge at 2.61 Å [octahedron]", "Ru2": "4 Ge at 2.60 Å, 4 U at 2.95 Å and 4 Ru at 2.95 Å", "Ge": "5 Ru (4 at 2.60 and 1 at 2.61 Å) and 4 U at 2.99 Å"}, "shortest_distances_of_other_pairs_Å": {"Ge–Ge": 3.12}, "lowest_mixture_of_other_formulas": [{"formula": "URu2Ge2", "space_group": "I4/mmm", "share_of_atoms": 0.662, "formation_energy_eV_per_atom": -0.555, "structure_is_by_analogy": true}, {"formula": "URuGe", "space_group": "P2_1/m", "share_of_atoms": 0.221, "formation_energy_eV_per_atom": -0.558, "structure_is_by_analogy": true}, {"formula": "U2Ru5Ge", "space_group": "Pbam", "share_of_atoms": 0.118, "formation_energy_eV_per_atom": -0.413, "structure_is_by_analogy": true}], "energy_above_that_mixture_meV_per_atom": -45}, "structure": {"cell": {"a": 8.338}, "sites": [["U", "8c", 0.25, 0.25, 0.25], ["Ru", "2a", 0, 0, 0], ["Ru", "12d", 0.25, 0, 0.5], ["Ge", "12e", 0.313, 0, 0]], "relaxed_in": "r²SCAN", "before_relaxation": {"source": "a calculated one from the Open Quantum Materials Database", "space_group": "Im-3m", "cell": {"a": 8.319}, "sites": [["U", "8c", 0.25, 0.25, 0.25], ["Ru", "2a", 0, 0, 0], ["Ru", "12d", 0.25, 0, 0.5], ["Ge", "12e", 0.3088, 0, 0]]}}, "notes_on_the_results": {"notes": ["The relaxed crystal is itself among the listed phases, one built by analogy with a form of U₄Os₇Ge₆."]}, "run_times": {"relaxation_and_ground_state": ["r²SCAN single point, 4 runs (17 atoms, spin-polarised): from 35 s (32 k-points) to 2.1 min (256 k-points, light settings) on 4 vCPUs (AMD EPYC), summing to 5.1 min.", "r²SCAN single point, 2 runs (34 atoms, spin-polarised): 48 s (108 k-points, light settings) and 2.0 min (256 k-points) on 16 vCPUs (AMD EPYC).", "r²SCAN relaxation (17 atoms, 6×6×6 k-mesh, spin-polarised, 6 steps): 2.2 min on 16 vCPUs (AMD EPYC).", "r²SCAN single point (17 atoms, 6×6×6 k-mesh, light settings): 13 s on 4 vCPUs (AMD EPYC).", "r²SCAN single point, 5 runs (spin-polarised): from 17 s (17 atoms, 7×7×7 k-mesh) to 2.8 min (68 atoms, 64 k-points, light settings) on 16 vCPUs, summing to 6.1 min.", "r²SCAN single point with band energies (17 atoms, 7×7×7 k-mesh, bands at 47 k-points, spin-polarised): 23 s on 16 vCPUs (AMD EPYC).", "r²SCAN single point with density of states (17 atoms, 4×4×4 k-mesh, 8×8×8 k-mesh for the density of states, spin-polarised): 14 s on 16 vCPUs (AMD EPYC).", "r²SCAN+SOC single point with density of states (17 atoms, 4×4×4 k-mesh, 8×8×8 k-mesh for the density of states): 65 s on 16 vCPUs (AMD EPYC).", "Together these used 3.8 vCPU-hours."]}}